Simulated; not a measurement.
{"formula": "In6WO12", "space_group": "R-3", "property": "orbital make-up of the electronic states", "method": {"name": "r²SCAN, with Löwdin's projections of the states", "program": "our DFT code", "known_error": "In our tests on 61 crystals, our DFT code and VASP agreed within 0.05 eV on a centre and 1 point on a share nine times in ten, but another choice of orbitals often changes a share by 10 to 60% of itself, and typically moves a centre by 0.1 eV, or by 0.3 for an early metal's d and 0.7 for a metal's p."}, "notes": ["Our DFT code projects the states on free atoms' orbitals, made orthogonal by Löwdin's method, and our own script averages over energy, so counts and shares are approximate.", "A shell's centre is the mean energy of the middle 80% of its filled states, over all its element's atoms, and its marks are the means around their 10% and 90% points. Its count includes its share of the bonds, so a formally empty shell has one too.", "What a shell has below the lowest energy that is counted, as in the 2s bands of N, O and F, is left out, so its count can be short.", "Energies are from the valence-band top, and states are counted down to −12 eV, or −17 for In 5s. A shell may have gaps between its marks, so its centre is a mean and needn't be a level. Weight in a distant band can pull a mark far out, and the centre too.", "The shares of the highest filled and the lowest empty state are means over any states that are degenerate with them. Those within 0.3 eV can differ, since a flatter band nearby can outweigh that state.", "The rest of the states lies in shells that aren't named, such as most elements' outer s, or in no orbital, as between the atoms. Most metals' empty p shells aren't projected on, so their neighbours' counts and shares take in part of that weight.", "These states are calculated without spin–orbit coupling, which would split In 5p and W 5d.", "The remaining notes are on the crystal's structure and ground state.", "The gap in r²SCAN is typically 20 to 30% too narrow, by our tests."], "structure": {"cell": {"a": 9.518, "c": 8.95}, "sites": [["In", "18f", 0.0331, 0.2493, 0.6442], ["W", "3a", 0, 0, 0], ["O", "18f", 0.0167, 0.1766, 0.8813], ["O", "18f", 0.0193, 0.2186, 0.3945]], "relaxed_in": "r²SCAN", "starting_structure": "a measured one from the Crystallography Open Database"}, "values": {"filled_shells": {"In 5s": {"electrons_per_atom": 0.5, "centre_eV": -4.58, "lower_mark_eV": -5.5, "upper_mark_eV": -2.5}, "In 5p": {"electrons_per_atom": 0.7, "centre_eV": -2.88, "lower_mark_eV": -4.7, "upper_mark_eV": -1.1}, "W 5d": {"electrons_per_atom": 3.0, "centre_eV": -3.98, "lower_mark_eV": -5.3, "upper_mark_eV": -1.7}, "O 2p": {"electrons_per_atom": 4.9, "centre_eV": -1.98, "lower_mark_eV": -4.7, "upper_mark_eV": -0.2}}, "shares_within_0.3_eV_of_the_valence_band_top_percent": {"O 2p": 96, "the rest": 3}, "shares_within_0.3_eV_of_the_conduction_band_bottom_percent": {"In 5s": 55, "O 2p": 9, "In 5p": 3, "W 5d": 1, "the rest": 32}, "shares_of_the_highest_filled_state_percent": {"O 2p": 98, "the rest": 1}, "shares_of_the_lowest_empty_state_percent": {"In 5s": 60, "O 2p": 5, "the rest": 35}}, "ground_state": {"method": "r²SCAN", "program": "our DFT code", "energy_above_hull_meV_per_atom": 7, "magnetic_order": "none"}, "run_times": {"this_property": ["Our DFT code, r²SCAN single point with density of states (19 atoms, 4×4×4 k-mesh, 9×9×9 k-mesh for the density of states): 24 s on 16 vCPUs (AMD EPYC)."]}}